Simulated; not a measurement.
{"formula": "MgHgS2", "space_group": "R-3m", "property": "refractive index and optical absorption", "method": {"name": "r²SCAN by independent particles, moved to HSE06's gap, without excitons, local fields, phonons or spin–orbit coupling", "program": "dft", "known_error": "In our tests on 54 crystals with direct gaps over 1.2 eV, it missed the refractive index measured below the gap by 3% on average, while Abbe numbers were about a quarter too high, and absorption near the edge was often only half the measured."}, "notes": ["If p, d or f levels of Hg form a band edge, spin–orbit coupling mixes them, which can brighten a weak or forbidden transition, though not one that parity forbids, and can shrink the spread between polarisations.", "The onsets share the error of HSE06's gap. In our tests on 150 semiconductors to which it gave 1 to 4 eV, HSE06 missed the measured gap by 0.3 eV on average, and was up to about 1 eV too narrow in ionic ones.", "Coordinates of k are in the reciprocal axes of the conventional cell.", "The remaining notes are on the crystal's structure and ground state.", "The gap in r²SCAN is typically 20 to 30% too narrow, by our tests."], "caution": "Some of these results are doubtful; see the notes after them.", "values": {"refractive_index_at_long_wavelengths": 2.32, "electronic_permittivity": 5.37, "refractive_index_at_589_nm": 2.46, "refractive_index_at_589_nm_by_polarisation": {"across c": 2.12, "along c": 3.02}, "birefringence_at_long_wavelengths": 0.747, "birefringence_at_589_nm": 0.898, "abbe_number": null, "onset_of_direct_absorption_at_1_per_μm_eV": 3.03, "onset_above_band_gap_eV": 0.49, "onset_of_direct_absorption_at_10_per_μm_eV": 3.78, "direct_absorption_at_589_nm_per_μm": 0, "efficiency_of_an_ideal_solar_cell_0.5_μm_thick_by_direct_absorption_percent": 3.3}, "structure": {"cell": {"a": 3.943, "c": 21.51}, "sites": [["Mg", "3a", 0, 0, 0], ["Hg", "3b", 0, 0, 0.5], ["S", "6c", 0, 0, 0.3924]], "relaxed_in": "r²SCAN", "starting_structure": "a calculated one from the Alexandria database"}, "ground_state": {"method": "r²SCAN", "program": "dft", "energy_above_hull_meV_per_atom": 68, "magnetic_order": "none"}, "notes_on_the_results": {"notes": ["Every transition is moved up by 0.62 eV, which makes the least direct gap 3.02 eV, as in HSE06. The band gap in HSE06 is 2.54 eV, and without phonons nothing is absorbed between the two.", "The transition across r²SCAN's least direct gap, at a point near k = (0, 0.02, 0.08), is weak: its Kane energy 2|p|²/m is 0.71 eV, as a mean over polarisations (1.1 across c and 0.00 along c). The first transition at that point whose mean Kane energy is 1 eV or more lies 1.10 eV higher.", "Some polarisation reaches 1 per μm at 3.02 eV, and at 3.28 eV all of them do, a spread of 0.26 eV. By axis, it is first reached at 3.02 eV across c and 3.28 eV along c.", "Up to 10 eV, the mean ε₂, smoothed by 0.1 eV, has peaks of 8.2 at 4.5 eV, 6.9 at 5.4 eV, 8.9 at 7.9 eV and 4.0 at 9.5 eV.", "The mean index rises by 0.1229 from 656 to 486 nm, for an Abbe number of 11.9, which doesn't count, since with phonons the crystal would absorb some of that light across its indirect gap.", "Sunlight (AM1.5G) offers 5.8 mA/cm² above the band gap of 2.54 eV, of which a film 500 nm thick on a mirror, with no reflection at its front, absorbs 1.6 by direct transitions. With only the radiative loss of a perfect absorber with that gap, a film's efficiency would be 3.3%. With so indirect a gap a real film also absorbs with a phonon's help, as silicon does, and could be far more efficient.", "Spin–orbit coupling, which is left out, narrows the band gap by 0.08 eV, but hardly changes the least direct one.", "The remaining notes are on the crystal's structure and ground state.", "Another structure of this formula, one from Alexandria in space group Pna2_1, lies 33 meV per atom below the crystal."]}, "run_times": {"this_property": ["HSE06 single point with band energies (4 atoms, 108 k-points, bands at 7 k-points): 12 s on 16 vCPUs (AMD EPYC).", "r²SCAN single point with independent-particle optics (4 atoms, 196 k-points, 40 bands, k·p interpolation between the k-points): 22 s on 4 vCPUs (AMD EPYC).", "r²SCAN single point with independent-particle optics (4 atoms, 196 k-points, 1 k-point for the optics, 8 empty bands): 5 s on 4 vCPUs (AMD EPYC).", "Together these used 5.0 vCPU-minutes."]}}